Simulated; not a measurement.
{"formula": "Sr3In2Ge2", "space_group": "Immm", "property": "Bader charges", "method": {"name": "r²SCAN, with Bader's analysis of the density", "program": "our DFT code", "known_error": "In our tests on over 100 crystals, our DFT code's and VASP's mean charges of an element differed by 0.01 e in the median, and by about 0.3 e at most, in perchlorates, where our DFT code's match a calculation with all the electrons."}, "notes": ["A Bader charge is not an oxidation state: in a salt it's usually smaller, and in an alloy it also counts how the atoms share the space.", "Our own script averages the atoms' charges, and gives any maximum of the density on a bond between two like atoms of a non-metal or metalloid to those atoms.", "Electrons between the atoms, as in an electride, count as an atom's unless the density has a maximum there."], "values": {"mean_charges_e": {"Sr": 1.35, "In": -0.55, "Ge": -1.47}, "mean_basin_volumes_Å3": {"Sr": 22.2, "In": 33.1, "Ge": 40.9}}, "structure": {"cell": {"a": 4.377, "b": 4.89, "c": 20.053}, "sites": [["Sr", "2a", 0, 0, 0], ["Sr", "4j", 0.5, 0, 0.1862], ["In", "4i", 0, 0, 0.4305], ["Ge", "4j", 0.5, 0, 0.3514]], "relaxed_in": "r²SCAN", "starting_structure": "a calculated one from the Alexandria database"}, "ground_state": {"method": "r²SCAN", "program": "our DFT code", "energy_above_hull_meV_per_atom": 39, "magnetic_order": "none"}, "run_times": {"this_property": ["Our DFT code, r²SCAN single point with Bader charges (7 atoms, 480 k-points): 27 s on 4 vCPUs (AMD EPYC)."]}}